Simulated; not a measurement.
{"material": "Pm-3m VIr₃(111) on Pm-3m TmTl(111)", "family": "joints between two conductors", "design": {"substrate": "TmTl", "film": "VIr3", "fit": 1}, "method": "One abrupt interface between two stoichiometric slabs in vacuum, at 0 K, with the film strained to the substrate. Each crystal was relaxed beforehand in r²SCAN+rVV10 in VASP. The learned potential PET-MAD ranked its faces and endings, and with D3 chose the arrangement, and but for a ferromagnet set the film's thinning and inner displacements and each slab's far face, which DFT holds as they are. r²SCAN+rVV10 in our DFT code (PAW, 480 eV, dipole correction) relaxed up to 6 Å on each side of the interface, and the same atoms of each slab alone, for up to three pairs of endings. The values are those of the pair with the highest work of separation less what its two cuts cost in the potential.", "check_against_measurements": {"summary": "The works were compared with published values for 30 pairs. The 6 pairs of solid elements, whose values rest on estimated surface energies, were 0.27 J/m² off (root mean square), but the 24 of a metal on a carbide, nitride or boride, mostly measured as liquid drops and then raised by 28% (the median by which the solid metals' calculated surface energies exceed their liquids' measured surface tensions), were 1.3 J/m² too high on average, and their differences hardly beat predicting none (1.15 against 1.26 J/m²). The work functions of 41 faces, nearly all of elements, were 0.31 eV off, and 0.11 eV too low on average. Works between other compounds, and the distance, are unchecked. About a fifth of the library was added after this comparison: most of its magnets, ordered alloys and semimetals, every crystal of over 24 atoms, and those with Pr, Nd or a noble gas.", "properties": {"work of separation": {"bar": "missed, with an error in a change of 1.18 J/m², against a bar of 0.45 and 1.44 for predicting no change", "least_change_taken_as_resolved": "1.45 J/m²"}, "contact potential": {"bar": "missed, with an error in a change of 0.41 eV, against a bar of 0.30 and 0.82 for predicting no change", "least_change_taken_as_resolved": "0.45 eV"}}}, "known_limit": "Where our DFT code holds a lanthanide's 4f shell in the core, it uses pslibrary's PAW files with an added f projector. That projector was set by agreement with VASP, so a repeat in VASP isn't wholly independent. Where a line on other endings gives only their values, their warnings weren't printed. Such an ending may have a field, charge in its bands, next to no gap or rearranged atoms, as about half of those in a test of junctions did.", "warnings": ["The 4f electrons of Tm are held in the core, as for a trivalent atom.", "Nothing tests whether the two crystals would react, or whether this interface could be grown. Other faces, endings or oxygen contents can give very different values."], "substrate": {"formula": "TmTl", "space_group": "Pm-3m", "lattice_lengths_A": [3.707, 3.707, 3.707], "face": "(111)", "cells_in_the_ending": 1, "outer_planes_before_relaxing": "Tl, Tm at 1.1 Å, Tl at 2.1 Å", "bare_work_function_eV": 4.24}, "film": {"formula": "VIr3", "space_group": "Pm-3m", "lattice_lengths_A": [3.8, 3.8, 3.8], "face": "(111)", "cells_in_the_ending": 1, "outer_planes_before_relaxing": "VIr₃, VIr₃ at 2.2 Å", "bare_work_function_eV": 5.56}, "fit": "1 cell of VIr₃(111) on 1 of TmTl(111), with [01-1] along [10-1], in 23.8 Å² and 36 atoms; the film is strained by −2.4% and −2.4% in the plane and +1.0% along its normal", "values": {"work_of_separation_J_per_m2": 3.36, "shortest_distance_across_A": 2.8, "contact_potential_eV": 1.31}, "standard_errors": {}, "definitions": {"work_of_separation_J_per_m2": "The energy to part the interface into two relaxed slabs, with the film still strained.", "shortest_distance_across_A": "The shortest distance between an atom of the substrate and one of the film.", "contact_potential_eV": "The film's work function less the substrate's, on the bare faces that join."}, "search": ["the learned potential PET-MAD, with D3's dispersion, relaxed 32 placings of 2 pairs of endings, and has a work of separation of 3.35 J/m² for this one", "TmTl ends, before relaxing and in one cell of its face, in Tl, Tm at 1.1 Å, Tl at 2.1 Å", "VIr₃ ends, before relaxing and in one cell of its face, in VIr₃, VIr₃ at 2.2 Å", "the potential has no spin, and was given Y in place of Tm"], "other_endings": ["in the same DFT with TmTl ending in Tm, Tl at 1.1 Å, Tm at 2.1 Å, which ranks 0.23 J/m² behind: contact potential +2.49 eV and work of separation 3.13 J/m²"], "bonding": "shortest distance across 2.80 Å (Ir–Tl, the film's atom first); contacts within 1.17 times their covalent radii and 0.7 Å of both atoms' shortest: Ir–Tl 12.6 per nm² at 2.80 Å, Ir–Tm 12.6 per nm² at 2.87–2.88 Å", "structure": {"cell_A": [[5.243, 0.0, 0.0], [-2.621, 4.541, 0.0], [0.0, 0.0, 38.4]], "symbols": "Tm Tl Tm Tl Tm Tl Tm Tl Tm Tl Tm Tl V Ir Ir Ir V Ir Ir Ir V Ir Ir Ir V Ir Ir Ir V Ir Ir Ir V Ir Ir Ir", "substrate_atoms": 12, "positions_from_the_learned_potential_A": [[0.0, 0.0, 6.77], [0.0, 3.03, 7.29], [2.62, 1.51, 8.68], [0.0, 0.0, 9.88], [-0.0, 3.03, 10.9], [2.62, 1.51, 12.05], [-0.0, 0.0, 13.12], [-0.0, 3.03, 14.36], [2.62, 1.51, 15.32], [5.23, 0.01, 16.46], [-0.02, 3.04, 18.1], [2.6, 1.53, 18.3], [-0.01, 3.03, 31.57], [2.61, 3.0, 31.63], [1.32, 0.77, 31.63], [3.9, 0.77, 31.63], [2.61, 1.51, 29.57], [-0.02, 1.51, 29.47], [1.3, 3.79, 29.47], [-1.33, 3.79, 29.47], [5.23, 0.0, 27.2], [2.61, 0.0, 27.26], [3.92, 2.27, 27.26], [1.29, 2.27, 27.26], [-0.01, 3.03, 25.13], [2.61, 3.03, 25.04], [1.3, 0.76, 25.04], [3.91, 0.76, 25.04], [2.61, 1.52, 22.77], [-0.01, 1.52, 22.83], [1.3, 3.79, 22.83], [-1.32, 3.79, 22.83], [5.23, 0.0, 20.74], [2.61, 0.01, 20.63], [3.92, 2.27, 20.63], [1.3, 2.27, 20.64]], "relaxed_positions_A": [[0.0, 0.0, 6.77], [0.0, 3.03, 7.29], [2.62, 1.51, 8.68], [0.0, 0.0, 9.88], [-0.0, 3.03, 10.9], [2.62, 1.51, 12.05], [0.0, 0.0, 13.12], [-0.01, 3.03, 14.31], [2.62, 1.52, 15.24], [5.23, 0.01, 16.36], [-0.02, 3.04, 18.11], [2.6, 1.52, 18.19], [-0.02, 3.03, 31.52], [2.61, 3.01, 31.58], [1.32, 0.78, 31.58], [3.89, 0.77, 31.58], [2.6, 1.52, 29.52], [-0.02, 1.52, 29.41], [1.3, 3.79, 29.41], [-1.33, 3.79, 29.41], [5.23, 0.01, 27.15], [2.6, 0.0, 27.21], [3.92, 2.28, 27.2], [1.29, 2.28, 27.2], [-0.02, 3.03, 25.06], [2.6, 3.03, 24.97], [1.3, 0.76, 24.97], [3.91, 0.77, 24.97], [2.61, 1.52, 22.7], [-0.02, 1.51, 22.76], [1.3, 3.79, 22.76], [-1.33, 3.79, 22.76], [5.22, 0.01, 20.66], [2.61, 0.01, 20.55], [3.91, 2.27, 20.55], [1.3, 2.27, 20.56]], "largest_force_eV_per_A": 0.018}, "run_times": ["structure search with the learned potential PET-MAD and D3 (36 atoms): 103 s on 16 vCPUs (AMD EPYC).", "r²SCAN+rVV10 relaxation of a slab in our DFT code, 5 runs (12 to 36 atoms): 25 to 83 s each on 16 vCPUs (AMD EPYC, Intel Xeon).", "r²SCAN+rVV10 single point of a slab in our DFT code, 5 runs (12 to 36 atoms): 19 to 131 s each on 16 vCPUs (AMD EPYC, Intel Xeon)."]}